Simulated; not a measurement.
{"property": "migration barrier of a dopant or an impurity", "host": "TaN", "host_structure": "WC-type", "guest": "Mg", "defect": "Mg on a site of Ta, paired with a vacancy of Ta", "definition": "The highest point of the lowest path that was found on which the guest can travel without end in at least one direction, counted from the defect's lowest form (a form is a relaxed local minimum). As for diffusion in equilibrium, the path needn't pass through that form, though a guest that starts there has to get out of it first. Only paths on which the vacancy stays within 4.2 Å of the guest's site count, so the path has any way that the vacancy needs round the guest as well as their exchange. At most one host atom may be on a site of another element, and it has to stay near the guest. It leaves out the energy to form the vacancy.", "method": "Plane-wave PAW DFT in our DFT code, on the host's r²SCAN lattice, with the supercell fixed and all atoms free. Forms were relaxed from many starts and joined by climbing-image elastic bands, in r²SCAN at 420 eV, in 96 sites with 2×2×2 k-points. In all it took 12 relaxations and 18 bands in r²SCAN. r²SCAN's barrier is from single points on the deciding structures, at 520 eV with 5×5×4 k-points. It has no spin polarisation. There is no zero-point, thermal, spin–orbit or added dispersion term.", "known_errors": "r²SCAN missed 10 measured activation energies of solutes in Cu and Al by 0.23 eV on average (at worst 0.56 too low). No other host was checked. The search can miss a lower form or path. A second one, with other random starts and twice the effort, moved 3 of 97 barriers by over 0.1 eV. VASP, on the same structures, came within 0.02 eV of 18 r²SCAN barriers of closed-shell defects in hosts with a gap, on average, and 0.11 at worst.", "migration_barrier_eV": {"r2SCAN": 3.29}, "r2SCAN_barrier_is_for_travel": "within the (0 0 1) plane", "highest_hop_in_which_the_guest_moves": {"top_over_the_lowest_form_eV": {"r2SCAN": 1.26}, "top_over_its_own_lower_end_in_r2SCAN_as_relaxed_eV": 1.26}, "directions": {"about": "These are r²SCAN's as relaxed, and those by extent count from form A. Directions and planes are in the conventional cell, and stand for their equivalents, which together may span more dimensions than one path does. All but the lowest had a lighter search, and so are upper bounds.", "r2SCAN_barriers_by_extent_of_travel_eV": {"within the (0 0 1) plane": 3.3, "in all three dimensions": 4.57}}, "path": {"about": "Structures and energies here are r²SCAN's as relaxed, before the final single points, and energies count from form A. A letter stands for all of a form's copies by symmetry, and a hop may be taken either way. Up to five of the lowest forms are listed, with those on the path. Other atoms than those named may lie well off their sites.", "forms": {"A": {"r2SCAN_energy_eV": 0.0, "is": "Mg on a site of Ta, with a site of Ta empty 2.9 Å from its own. Nearest to the guest are 6 N at 2.21 to 2.30 Å."}, "B": {"r2SCAN_energy_eV": 0.87, "is": "Mg 0.7 Å from a site of Ta, with a site of Ta empty 2.9 Å from its own. Nearest to the guest are 3 N at 2.03 to 2.04 Å."}, "C": {"r2SCAN_energy_eV": 0.97, "is": "Mg on a site of Ta, with a site of Ta empty 4.1 Å from its own. Nearest to the guest are 6 N at 2.19 to 2.29 Å."}, "D": {"r2SCAN_energy_eV": 5.68, "is": "Mg between the sites, which leaves two sites empty, 2.9 Å apart. Nearest to the guest are 3 N at 2.01 to 2.02 Å."}, "E": {"r2SCAN_energy_eV": 6.59, "is": "Mg between the sites, which leaves two sites empty, 2.9 Å apart. Nearest to the guest are 2 N at 1.91 to 1.98 Å and 2 N at 2.31 to 2.35 Å."}}, "hops": [{"hop": 1, "between": ["A", "A"], "largest_moves": "Ta by 3.0 Å", "r2SCAN_energies_along_it_eV": [0.0, 0.83, 2.74, 3.3, 3.27, 3.23, 2.42, 0.82, 0.0], "is_the_highest": true}, {"hop": 2, "between": ["A", "A"], "largest_moves": "Ta by 2.8 Å", "r2SCAN_energies_along_it_eV": [0.0, 0.89, 2.59, 2.98, 2.76, 1.83, 0.63, 0.03]}, {"hop": 3, "between": ["A", "A"], "largest_moves": "Mg by 2.8 Å", "r2SCAN_energies_along_it_eV": [0.0, 0.31, 1.02, 1.26, 1.11, 0.72, 0.27, 0.03]}], "a_sequence_of_hops_that_repeats": [1, 2, 3], "at_the_highest_saddle": "Nearest to the guest are 2 N at 2.06 Å, 4 N at 2.28 to 2.40 Å and 1 Ta at 2.53 Å."}, "r2SCAN_as_relaxed_by_sites_in_the_supercell_eV": {"96": 3.3}, "structures": {"about": "The cells are the host's r²SCAN ones. The atoms are those within 4.5 Å of the guest, in Å from it, as r²SCAN relaxed them. The saddle needn't lie beside the lowest form.", "space_group": "P-6m2 (187)", "conventional_cell_ang": [[2.936, 0.0, 0.0], [-1.468, 2.543, 0.0], [0.0, 0.0, 2.885]], "supercell_ang": [[0.0, -10.171, 0.0], [-8.808, 5.085, 0.0], [0.0, 0.0, -11.538]], "lowest_form": ["Mg 0.00 0.00 0.00", "N 1.36 -0.89 1.50", "N 1.36 -0.89 -1.50", "N -0.02 1.75 1.44", "N -0.02 1.75 -1.44", "N -1.55 -0.85 1.47", "N -1.55 -0.85 -1.47", "Ta 1.41 -2.41 0.00", "Ta -0.05 0.01 2.85", "Ta -0.05 0.01 -2.85", "Ta -1.54 -2.53 0.00", "Ta 1.44 2.59 0.00", "Ta -2.98 0.00 0.00", "Ta -1.50 2.57 0.00", "N -0.05 -3.36 1.43", "N -0.05 -3.36 -1.43", "N -2.97 1.70 1.42", "N -2.97 1.70 -1.42", "N 2.87 1.83 1.46", "N 2.87 1.83 -1.47", "Ta 2.88 0.01 2.75", "Ta 2.88 0.01 -2.75", "Ta 1.41 -2.51 2.88", "Ta 1.41 -2.51 -2.88", "Ta 1.42 2.58 2.88", "Ta 1.42 2.58 -2.88", "Ta -1.53 -2.52 2.88", "Ta -1.53 -2.52 -2.88", "Ta -1.50 2.56 2.88", "Ta -1.50 2.56 -2.88", "Ta -2.98 0.01 2.88", "Ta -2.98 0.01 -2.88"], "highest_saddle": ["Mg 0.00 0.00 0.00", "N -1.27 -0.66 -1.48", "N -1.27 -0.66 1.48", "N 1.68 -0.58 -1.42", "N 1.68 -0.58 1.42", "N 0.29 1.91 -1.43", "N 0.29 1.91 1.43", "Ta 2.01 1.54 0.00", "Ta -1.25 -2.37 0.00", "Ta -2.73 0.21 0.00", "Ta 1.72 -2.24 0.00", "Ta 0.26 0.23 -2.85", "Ta 0.26 0.23 2.85", "Ta -1.16 2.73 0.00", "N 0.26 -3.15 -1.42", "N 0.26 -3.15 1.42", "N -2.66 1.91 -1.42", "N -2.66 1.91 1.42", "Ta -1.22 -2.31 -2.88", "Ta -1.22 -2.31 2.88", "Ta -2.68 0.22 -2.88", "Ta -2.68 0.22 2.88", "Ta 1.73 -2.28 -2.87", "Ta 1.73 -2.28 2.87", "N 3.25 1.96 1.52", "N 3.25 1.96 -1.52", "Ta -1.18 2.76 -2.87", "Ta -1.18 2.76 2.87", "Ta 3.21 0.21 -2.80", "Ta 3.21 0.21 2.80", "Ta 1.73 2.80 -2.83", "Ta 1.73 2.80 2.83", "N -2.70 -3.19 -1.42", "N -2.70 -3.19 1.42", "N -4.17 -0.62 -1.42", "N -4.17 -0.62 1.42"]}, "warnings_in_any_run_including_those_set_aside": {"cutoff_below_recommended": "The cutoff of 420 eV is below the recommended 500 eV.", "neb_electronic_states": "The barrier may be based on energies from two different electronic states.", "neb_end_point": "The last end point has a residual force of 0.0962 eV/Å, so the barrier from this end point is underestimated."}, "run_times": ["a stretch of the search, which is many r²SCAN relaxations and elastic bands, in our DFT code, 2 runs (95 atoms): 620 to 5,425 s each on 16 vCPUs (AMD EPYC).", "r²SCAN single point, at the higher cutoff and on the finer mesh, in our DFT code, 3 runs (95 atoms): 310 to 336 s each on 16 vCPUs (AMD EPYC)."]}